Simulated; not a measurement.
{"formula": "CaPdZnGa", "space_group": "R3m", "property": "electric field gradients and quadrupole couplings", "method": {"name": "r²SCAN", "program": "our DFT code", "known_error": "In our tests on 74 crystals, 83 quadrupole couplings of various elements lay typically 10% from the measured ones, and within 25% four times in five, though small ones can be far off."}, "notes": ["The gradients are for atoms at rest. Vzz is the tensor's principal value of largest size. A coupling is the size of eQVzz/h, for the isotope's tabulated quadrupole moment Q (Stone, IAEA, INDC(NDS)-0833, 2021).", "The gradient at Pd is what is left of large parts that cancel. In our repeats of gradients over 0.3 × 10²¹ V/m² that passed our other checks, our DFT code's and VASP's sizes differed by over a quarter at 3 of 36 sites of Pd and 12 of 55 of Pt."], "caution": "Some of these results are doubtful; see the notes after them.", "structure": {"cell": {"a": 4.354, "c": 15.138}, "sites": [["Ca", "3a", 0, 0, 0], ["Pd", "3a", 0, 0, 0.1919], ["Zn", "3a", 0, 0, 0.8025], ["Ga", "3a", 0, 0, 0.5317]], "relaxed_in": "r²SCAN", "starting_structure": "a calculated one from the Alexandria database"}, "values": {"sites": {"Ca": {"Vzz_1e21_V_per_m2": -2.32, "asymmetry": 0.0, "isotope": "43Ca", "quadrupole_coupling_size_MHz": 2.29, "highest_NQR_line_MHz": 0.49}, "Pd": {"Vzz_1e21_V_per_m2": 10.5, "asymmetry": 0.0, "isotope": "105Pd", "quadrupole_coupling_size_MHz": 168, "highest_NQR_line_MHz": 50.3}, "Zn": {"Vzz_1e21_V_per_m2": 6.83, "asymmetry": 0.0, "isotope": "67Zn", "quadrupole_coupling_size_MHz": 20.1, "highest_NQR_line_MHz": 6.04}, "Ga": {"Vzz_1e21_V_per_m2": 11.6, "asymmetry": 0.0, "Vzz_axis": "along c", "isotope": "69Ga", "quadrupole_coupling_size_MHz": 48.2, "highest_NQR_line_MHz": 24.1}}}, "ground_state": {"method": "r²SCAN", "program": "our DFT code", "energy_above_hull_meV_per_atom": 77, "magnetic_order": "none"}, "notes_on_the_results": {"notes": ["By Löwdin's projections, Ga's p orbital along the axis of Vzz holds 0.90 electrons, and the two across it 1.00 each on average. These counts move charge from anions to cations, so they compare only between sites with like neighbours, and to about 0.03 electron. In our tests an imbalance of under 0.2 electron followed the gradient poorly.", "At Ca, Pd and Zn, a coarser mesh of k-points may change the gradient by up to a quarter, or by 0.04 × 10²¹ V/m² where it is small."]}, "run_times": {"this_property": ["Our DFT code, r²SCAN single point with electric field gradients, 2 runs (4 atoms): 11 s (5,400 k-points) and 38 s (16,000 k-points) on 16 vCPUs (AMD EPYC).", "Our DFT code, r²SCAN single point (4 atoms, 2,700 k-points): 36 s on 4 vCPUs (AMD EPYC).", "Together these used 15 vCPU-minutes."]}}